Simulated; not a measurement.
{"formula": "EuHCl", "space_group": "P4/nmm", "property": "band gap and magnetic moments under pressure", "method": {"name": "r²SCAN, from cells of slightly less and more volume with the shape and atoms relaxed, at 0 K", "program": "dft", "known_error": "In our tests of r²SCAN on nine mostly stiff crystals without moments, the gap's dE/d ln V was on average 1.0 eV from the measured one and its dE/dP 7 meV per GPa, though a soft crystal's error per GPa can be many times that, and those tests say nothing of a magnet's slopes."}, "notes": ["The remaining notes are on the crystal's structure and ground state.", "r²SCAN can make the volume of a compound of divalent Eu 5% too small.", "r²SCAN puts europium's filled 4f states too high, so the real gap may be much wider than r²SCAN's.", "r²SCAN can choose the wrong magnetic order, or give one to a crystal that really has none."], "structure": {"origin_choice": 2, "cell": {"a": 4.013, "c": 6.926}, "sites": [["Eu", "2c", 0.25, 0.25, 0.201], ["H", "2a", 0.75, 0.25, 0], ["Cl", "2c", 0.25, 0.25, 0.6491]], "relaxed_in": "r²SCAN", "starting_structure": "a calculated one from the Materials Project"}, "values": {"gap_slope_with_pressure_meV_per_GPa": -47.0, "gap_slope_with_log_volume_eV": 2.12, "least_direct_gap_slope_with_log_volume_eV": 2.1, "log_moment_slope_with_log_volume": 0.0, "hydrostatic_bulk_modulus_GPa": 45.2}, "ground_state": {"method": "r²SCAN", "program": "dft", "energy_above_hull_meV_per_atom": 0, "band_gap_eV": 0.49, "magnetic_order": "ferromagnetic"}, "notes_on_the_results": {"notes": ["With 2% less and more volume (steps of 0.02 in ln V), and the shape and atoms relaxed, in the same magnetic order, the pressure changes by +0.94 and −0.86 GPa, which is a bulk modulus of 45.2 GPa. Each 1% of volume changes a by 0.29% and c by 0.43%.", "The r²SCAN gap changes by −40 meV when squeezed and by +45 meV when stretched, so dE/d ln V is 2.12 eV and dE/dP is −47.0 meV per GPa.", "The least direct gap changes by −39 meV when squeezed and by +45 meV when stretched, so its dE/d ln V is 2.10 eV and its dE/dP is −46.5 meV per GPa.", "The integral of the spin density's size, which is 2.37 μB per atom, changes by −0.01% when squeezed and by +0.01% when stretched, so d ln m/d ln V is 0.00. The net moment doesn't change."]}, "run_times": {"this_property": ["r²SCAN relaxation in a fixed cell, 5 runs (6 atoms, 384 k-points, spin-polarised): from 8 s (1 step) to 33 s (4 steps) on 16 vCPUs (AMD EPYC), summing to 75 s.", "r²SCAN single point with band energies, 3 runs (6 atoms, 384 k-points, bands at 46 k-points, spin-polarised): 13 to 14 s each on 4 vCPUs (AMD EPYC), summing to 41 s.", "Together these used 23 vCPU-minutes."]}}